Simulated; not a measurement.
{"formula": "FeTe3O7Cl", "space_group": "P2_1/c", "property": "effective masses", "method": {"name": "r²SCAN+U+rVV10 without spin–orbit coupling or phonons, as the bare bands' conductivity masses, averaged over each edge's carriers at 300 K", "program": "The DFT code and BoltzTraP2 26.3.1"}, "notes": ["A carrier's mass is the harmonic mean over directions.", "The distance to the next band is the least at one k-point, among the states within 0.1 eV of the edge.", "Spin–orbit coupling on its heavy atoms can change the masses markedly.", "The moments are held in their order, which a real crystal may have lost at 300 K. Another order, even of nearly the same energy, can halve or double a heavy mass.", "Values are capped at 50 mₑ. A heavier mass is only rough, and the interpolation's noise can make it far too light.", "These masses can depend strongly on the U, and with the same U two codes differed by a quarter in one of our tests. Real carriers in such a crystal may hop as small polarons, which are left out.", "Coordinates of k are in the reciprocal axes of the conventional cell.", "The remaining notes are on the crystal's structure and ground state.", "In our tests on oxides, the gap in r²SCAN with a U missed measured ones by 0.5 eV on average, and was about as often too wide as too narrow.", "r²SCAN+U+rVV10 can choose the wrong magnetic order, or give one to a crystal that really has none."], "caution": "Some of these results are doubtful; see the notes after them.", "values": {"electron_mass_mₑ": 46, "electron_masses_by_direction_mₑ": {"along c": 18, "along b": "over 50", "normal to the bc plane": "over 50"}, "electron_density_of_states_mass_mₑ": 16, "effective_density_of_conduction_states_at_300_K_per_cm3": 1.6e+21, "conduction_bottom_at": "near k = (0.09, 0.13, −0.02)", "distance_to_the_next_conduction_band_of_its_spin_eV": 0.0, "hole_mass_mₑ": 4.7, "hole_masses_by_direction_mₑ": {"at 8° from c": 2.9, "along b": 4.5, "at 8° from the normal to the bc plane": 16}, "hole_density_of_states_mass_mₑ": 5.9, "effective_density_of_valence_states_at_300_K_per_cm3": 3.6e+20, "valence_top_at": "near k = (0.09, 0.13, −0.02)", "distance_to_the_next_valence_band_of_its_spin_eV": 0.0}, "structure": {"cell": {"a": 10.734, "b": 7.35, "c": 10.841, "beta": 110.93}, "sites": [["Fe", "4e", 0.1182, 0.13, 0.0902], ["Te", "4e", 0.1019, 0.0059, 0.767], ["Te", "4e", 0.2441, 0.0258, 0.4362], ["Te", "4e", 0.3839, 0.602, 0.5836], ["Cl", "4e", 0.4924, 0.2164, 0.6212], ["O", "4e", 0.0426, 0.0051, 0.9126], ["O", "4e", 0.0913, 0.6096, 0.8348], ["O", "4e", 0.1352, 0.2404, 0.2651], ["O", "4e", 0.1509, 0.1404, 0.5316], ["O", "4e", 0.2748, 0.5016, 0.6673], ["O", "4e", 0.2895, 0.5074, 0.412], ["O", "4e", 0.2906, 0.6703, 0.0678]], "relaxed_in": "r²SCAN+U+rVV10 (U = 2.5 eV on Fe)", "starting_structure": "a calculated one from the Materials Project"}, "ground_state": {"method": "r²SCAN+U+rVV10", "program": "dft", "energy_above_hull_meV_per_atom": 10, "magnetic_order": "antiferromagnetic"}, "notes_on_the_results": {"notes": ["Electrons, whose edge lies at a point near k = (0.09, 0.13, −0.02): 18.5 mₑ along c, 97 along b and 1400 normal to the bc plane, with a harmonic mean of 46.1. Their density-of-states mass, with all bands and valleys, is 16.1 mₑ. At the edge's own wavevector, the next band of its spin lies 0.03 eV higher. Among the states within 0.1 eV of the edge, that vertical distance falls to zero.", "HSE06 puts the conduction bottom at zone-boundary point k = (0.5, 0, 0), so the electrons' masses may differ from these.", "HSE06 puts the valence top at zone-boundary point k = (0.5, 0, 0), so the holes' masses may differ from these."], "on_the_method": {"known_error": "We have no test on magnets or on bands as narrow as its electrons' and holes', whose masses depend strongly on the functional and the U, and whose real carriers often hop as small polarons."}}, "run_times": {"this_property": ["r²SCAN+U+rVV10 single point with band energies, 9 runs (48 atoms, 48 k-points, spin-polarised): from 41 s (bands at 1 k-point) to 11 min (bands at 160 k-points) on 16 vCPUs, summing to 61 min.", "BoltzTraP2, band interpolation and Boltzmann transport (48 atoms, 30 bands, 431 irreducible k-points): 6 s on 4 vCPUs (AMD EPYC).", "Together these used 16 vCPU-hours."]}}